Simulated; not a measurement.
{"formula": "CuGe2SiP4", "space_group": "I-42m", "property": "orbital make-up of the electronic states", "method": {"name": "r²SCAN, with Löwdin's projections of the states", "program": "our DFT code", "known_error": "In our tests on 61 crystals, our DFT code and VASP agreed within 0.05 eV on a centre and 1 point on a share nine times in ten, but another choice of orbitals often changes a share by 10 to 60% of itself, and typically moves a centre by 0.1 eV, or by 0.3 for an early metal's d and 0.7 for a metal's p."}, "notes": ["Our DFT code projects the states on free atoms' orbitals, made orthogonal by Löwdin's method, and our own script averages over energy, so counts and shares are approximate.", "A shell's centre is the mean energy of the middle 80% of its filled states, over all its element's atoms, and its marks are the means around their 10% and 90% points. Its count includes its share of the bonds, so a formally empty shell has one too.", "Energies are from the Fermi level, and states are counted down to −12 eV, or −17 for Ge 4s, Ge 4p, Si 3p and P 3p. A shell may have gaps between its marks, so its centre is a mean and needn't be a level. Weight in a distant band can pull a mark far out, and the centre too.", "Densities of states are of both spins, and are converged to about 5%, except beside narrow peaks and in dips. Those at the Fermi level are averaged over about 0.1 eV, so beside a steep edge they take in its tail.", "The rest of the states lies in shells that aren't named, such as most elements' outer s, or in no orbital, as between the atoms. Most metals' empty p shells aren't projected on, so their neighbours' counts and shares take in part of that weight."], "values": {"filled_shells": {"Cu 3d": {"electrons_per_atom": 9.7, "centre_eV": -4.09, "lower_mark_eV": -5.4, "upper_mark_eV": -2.5}, "Ge 4s": {"electrons_per_atom": 1.4, "centre_eV": -10.46, "lower_mark_eV": -14.5, "upper_mark_eV": -3.5}, "Ge 4p": {"electrons_per_atom": 2.4, "centre_eV": null, "lower_mark_eV": null, "upper_mark_eV": -2.9}, "Si 3p": {"electrons_per_atom": 2.5, "centre_eV": null, "lower_mark_eV": null, "upper_mark_eV": -3.3}, "P 3p": {"electrons_per_atom": 3.7, "centre_eV": -5.23, "lower_mark_eV": -9.2, "upper_mark_eV": -2.3}}, "states_at_the_fermi_level_per_eV_per_atom": 0.36, "mean_states_per_eV_per_atom_in_ranges_from_the_fermi_level": {"−1.5 to 0 eV": 0.085, "−0.3 to 0 eV": 0.28, "0 to 0.3 eV": 0.44, "0 to 1.5 eV": 0.5}, "shares_at_the_fermi_level_percent": {"P 3p": 32, "Ge 4p": 19, "Ge 4s": 17, "Si 3p": 6, "Cu 3d": 3, "the rest": 22}, "states_at_the_fermi_level_per_eV_per_atom_of_its_element": {"Cu 3d": 0.081, "Ge 4s": 0.24, "Ge 4p": 0.27, "Si 3p": 0.19, "P 3p": 0.23}}, "structure": {"cell": {"a": 5.39, "c": 10.53}, "sites": [["Cu", "2a", 0, 0, 0], ["Ge", "4d", 0, 0.5, 0.25], ["Si", "2b", 0, 0, 0.5], ["P", "8i", 0.25, 0.25, 0.3848]], "relaxed_in": "r²SCAN", "starting_structure": "a calculated one from the Alexandria database"}, "ground_state": {"method": "r²SCAN", "program": "our DFT code", "energy_above_hull_meV_per_atom": 68, "magnetic_order": "none"}, "notes_on_the_results": {"notes": ["Part of Ge 4p lies far down, among the s bands, which pull its lower mark down to −13.0 eV, and can pull its centre too, which comes out at −6.29 eV, so neither is given as a value.", "Part of Si 3p lies far down, among the s bands, which pull its lower mark down to −13.2 eV, and can pull its centre too, which comes out at −7.04 eV, so neither is given as a value.", "Within 1.5 eV of the Fermi level the density of states, per eV and atom and averaged over about 0.1 eV, is highest (0.59) at +1.25 eV. Unaveraged, it is under 0.002, as in a gap or a very light band, from about −1.39 to −0.94 eV."]}, "run_times": {"this_property": ["Our DFT code, r²SCAN single point with density of states (8 atoms, 8×8×8 k-mesh, 14×14×14 k-mesh for the density of states): 18 s on 16 vCPUs (AMD EPYC)."]}}